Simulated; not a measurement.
{"formula": "Ba2ZnS3", "space_group": "Pnma", "property": "refractive index and optical absorption", "method": {"name": "r²SCAN+rVV10 by independent particles, moved to HSE06's gap, without excitons, local fields, phonons or spin–orbit coupling", "program": "dft", "known_error": "In our tests on 54 crystals with direct gaps over 1.2 eV, it missed the refractive index measured below the gap by 3% on average, while Abbe numbers were about a quarter too high, and absorption near the edge was often only half the measured."}, "notes": ["The onsets share the error of HSE06's gap. In our tests on 150 semiconductors to which it gave 1 to 4 eV, HSE06 missed the measured gap by 0.3 eV on average, and was up to about 1 eV too narrow in ionic ones.", "The remaining notes are on the crystal's structure and ground state.", "The gap in r²SCAN+rVV10 is typically 20 to 30% too narrow, by our tests."], "structure": {"cell": {"a": 8.78, "b": 4.242, "c": 16.987}, "sites": [["Ba", "4c", 0.0808, 0.25, 0.2124], ["Ba", "4c", 0.2481, 0.25, 0.9553], ["Zn", "4c", 0.1358, 0.25, 0.6348], ["S", "4c", 0.1813, 0.25, 0.771], ["S", "4c", 0.3714, 0.25, 0.5714], ["S", "4c", 0.491, 0.25, 0.102]], "relaxed_in": "r²SCAN+rVV10", "starting_structure": "a calculated one from the Materials Project"}, "values": {"refractive_index_at_long_wavelengths": 2.24, "electronic_permittivity": 5.03, "refractive_index_at_589_nm": 2.34, "refractive_index_at_589_nm_by_polarisation": {"along a": 2.32, "along b": 2.37, "along c": 2.33}, "birefringence_at_long_wavelengths": 0.043, "birefringence_at_589_nm": 0.052, "abbe_number": 17, "onset_of_direct_absorption_at_1_per_μm_eV": 3.33, "onset_above_band_gap_eV": 0.33, "onset_of_direct_absorption_at_10_per_μm_eV": 3.99, "direct_absorption_at_589_nm_per_μm": 0, "efficiency_of_an_ideal_solar_cell_0.5_μm_thick_by_direct_absorption_percent": 1.7}, "ground_state": {"method": "r²SCAN+rVV10", "program": "dft", "energy_above_hull_meV_per_atom": 0, "magnetic_order": "none"}, "notes_on_the_results": {"notes": ["Every transition is moved up by 0.62 eV, which makes the least direct gap 2.99 eV, as in HSE06. That is also its band gap.", "The transition across r²SCAN+rVV10's least direct gap, at Γ, is forbidden or nearly so: its Kane energy 2|p|²/m is under 0.01 eV. The first transition at that point whose mean Kane energy is 1 eV or more lies 0.35 eV higher.", "Direct absorption that is under 1 per μm, but can still matter in a thick piece, begins at the least direct gap of 2.99 eV.", "Some polarisation reaches 1 per μm at 3.28 eV, and at 3.48 eV all of them do, a spread of 0.20 eV. By axis, it is first reached at 3.28 eV along a, 3.48 eV along b and 3.36 eV along c.", "Up to 10 eV, the mean ε₂, smoothed, has a peak of 9.1 at 7.1 eV.", "Sunlight (AM1.5G) offers 1.9 mA/cm² above the band gap of 2.99 eV, of which a film 500 nm thick on a mirror, with no reflection at its front, absorbs 0.7. With only the radiative loss of a perfect absorber with that gap, a film's efficiency would be 1.7%."]}, "run_times": {"this_property": ["HSE06 single point (24 atoms, 24 k-points): 35 s on 32 vCPUs (AMD EPYC).", "r²SCAN+rVV10 single point with independent-particle optics, 2 runs (24 atoms, 30 k-points): 47 s (1 k-point for the optics, 83 empty bands) and 10 min (154 empty bands) on 4 vCPUs (AMD EPYC).", "Together these used 63 vCPU-minutes."]}}